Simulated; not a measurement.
{"formula": "SrCa2VF8", "space_group": "P2/m", "property": "orbital make-up of the electronic states", "method": {"name": "r²SCAN+U (U = 1 eV on V), with Löwdin's projections of the states", "program": "our DFT code", "known_error": "In our tests on eleven compounds of Cr to Ni, VASP's U, which acts on other orbitals than our DFT code's, gave the d states 1 to 9 points more of the valence edge, in one made the lowest empty state another band's, and moved the d states' centre up by up to 0.4 eV and the anion's p down by up to 0.6 in the five where those were compared, while another choice of orbitals often changes a share by 10 to 60% of itself."}, "notes": ["Our DFT code projects the states on free atoms' orbitals, made orthogonal by Löwdin's method, and our own script averages over energy, so counts and shares are approximate.", "A shell's centre is the mean energy of the middle 80% of its filled states, over all its element's atoms, and its marks are the means around their 10% and 90% points. Its count includes its share of the bonds, so a formally empty shell has one too.", "What a shell has below the lowest energy that is counted, as in the 2s bands of N, O and F, is left out, so its count can be short.", "Energies are from the valence-band top, and states are counted down to −12 eV. A shell may have gaps between its marks, so its centre is a mean and needn't be a level. Weight in a distant band can pull a mark far out, and the centre too.", "The U lowers the filled states of the shell that it acts on and raises the empty ones, so these figures depend on its size.", "The shares of the highest filled and the lowest empty state are means over any states that are degenerate with them. Those within 0.3 eV can differ, since a flatter band nearby can outweigh that state.", "The empty d shells of Sr and Ca are projected on for the shares, and not for the counts.", "The d shells of Sr and Ca are wide enough to take in part of the neighbours' states, so their weight in the filled states can be too high.", "The remaining notes are on the crystal's structure and ground state.", "In our tests on five chlorides and bromides, the gap in r²SCAN with a U was up to 1.5 eV too narrow. We have tested no fluoride, whose gap may be several eV too narrow.", "r²SCAN+U can choose the wrong magnetic order, or give one to a crystal that really has none."], "caution": "Some of these results are doubtful; see the notes after them.", "values": {"filled_shells": {"V 3d": {"electrons_per_atom": 3.3, "centre_eV": -1.03, "lower_mark_eV": -6.3, "upper_mark_eV": -0.2}, "F 2p": {"electrons_per_atom": 5.8, "centre_eV": -6.2, "lower_mark_eV": -7.2, "upper_mark_eV": -5.2}}, "shares_within_0.3_eV_of_the_valence_band_top_percent": {"V 3d": 89, "F 2p": 8, "the rest": 2}, "shares_within_0.3_eV_of_the_conduction_band_bottom_percent": {"V 3d": 8, "Sr 4d": 3, "F 2p": 2, "Ca 3d": 1, "the rest": 86}, "shares_of_the_highest_filled_state_percent": {"V 3d": 87, "F 2p": 10, "Ca 3d": 1, "the rest": 2}, "shares_of_the_lowest_empty_state_percent": {"V 3d": 6, "Sr 4d": 2, "Ca 3d": 1, "the rest": 91}, "other_spins_edge_below_the_valence_band_top_eV": 4.94, "other_spins_edge_above_the_conduction_band_bottom_eV": 0.19, "top_and_bottom_have_opposite_spins": false}, "structure": {"cell": {"a": 4.028, "b": 7.521, "c": 5.43, "beta": 93.95}, "sites": [["Sr", "1a", 0, 0, 0], ["Ca", "2l", 0.5, 0.2627, 0.5], ["V", "1b", 0, 0.5, 0], ["F", "2m", 0.4947, 0, 0.7372], ["F", "2n", 0.4384, 0.5, 0.2399], ["F", "4o", 0.0368, 0.2738, 0.7506]], "relaxed_in": "r²SCAN+U (U = 1 eV on V)", "starting_structure": "a calculated one from the Alexandria database"}, "ground_state": {"method": "r²SCAN+U", "program": "our DFT code", "energy_above_hull_meV_per_atom": 63, "magnetic_order": "ferromagnetic", "kind_of_order_is_decided_in_this_method": false}, "notes_on_the_results": {"notes": ["The rest of the states lies in shells that aren't named, such as most elements' outer s, or in no orbital, as between the atoms. At the conduction-band bottom it is so large that the named shells are a poor description. Most metals' empty p shells aren't projected on, so their neighbours' counts and shares take in part of that weight.", "The remaining notes are on the crystal's structure and ground state.", "The magnetic order is undecided, since the lowest states are too close to rank with confidence.", "The gap depends on the order: in r²SCAN+U and on the same k-points, another state, with opposed spins and no net moment, has a gap that is 0.30 eV wider."]}, "run_times": {"this_property": ["Our DFT code, r²SCAN+U single point with density of states, 2 runs (12 atoms, 120 k-points, 1,120-point k-mesh for the density of states, spin-polarised): 46 to 63 s each on 16 vCPUs (AMD EPYC).", "Of these, the runs added for the analysis of the shells (methods run: r²SCAN+U) used 12 vCPU-minutes.", "Of these, the runs added for the analysis of the band edges (methods run: r²SCAN+U) used 17 vCPU-minutes.", "A calculation may also rest on runs that weren't added for it."]}}